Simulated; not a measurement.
{"formula": "BaLa2Sb2", "space_group": "P4/mbm", "property": "electric field gradients and quadrupole couplings", "method": {"name": "r²SCAN+rVV10", "program": "dft", "known_error": "These runs use the DFT code's usual PAW data, as the ground state did."}, "notes": ["The gradients are for atoms at rest. Vzz is the tensor's principal value of largest size. A coupling is the size of eQVzz/h, for the isotope's tabulated quadrupole moment Q (Stone, IAEA, INDC(NDS)-0833, 2021).", "Spin–orbit coupling is left out, which can move the gradients at and beside Sb. In our tests it moved some heavy elements' by next to nothing, and Bi's in Bi₂Se₃ by over half.", "The gradients are those of the magnetic state, whose order, uneven filling of the orbitals or slight distortion can give a site a gradient or an asymmetry that the structure's symmetry forbids. Where it makes a site's atoms differ, the largest is given. An NQR line leaves out the hyperfine field of that order, which would split it.", "The remaining notes are on the crystal's structure and ground state.", "r²SCAN+rVV10 can give a metal moments that are too large, or that the real one lacks, and can choose the wrong order."], "caution": "Some of these results are doubtful; see the notes after them.", "structure": {"cell": {"a": 8.995, "c": 4.309}, "sites": [["Ba", "2a", 0, 0, 0], ["La", "4h", 0.1465, 0.6465, 0.5], ["Sb", "4g", 0.3505, 0.8505, 0]], "relaxed_in": "r²SCAN+rVV10", "starting_structure": "a calculated one from the Alexandria database"}, "values": {"sites": {"Ba": {"Vzz_1e21_V_per_m2": 14.7, "asymmetry": 0.0, "isotope": "137Ba", "quadrupole_coupling_size_MHz": 83.9, "highest_NQR_line_MHz": 41.9}, "La": {"Vzz_1e21_V_per_m2": 9.89, "asymmetry": 0.8, "isotope": "139La", "quadrupole_coupling_size_MHz": 49.3, "highest_NQR_line_MHz": 9.83}, "Sb": {"Vzz_1e21_V_per_m2": -4.47, "asymmetry": 0.27, "Vzz_axis": "at right angles to c", "isotope": "121Sb", "quadrupole_coupling_size_MHz": 58.7, "highest_NQR_line_MHz": 17.4}}}, "ground_state": {"method": "r²SCAN+rVV10", "program": "dft", "energy_above_hull_meV_per_atom": 110, "magnetic_order": "antiferromagnetic"}, "notes_on_the_results": {"notes": ["By Löwdin's projections in the DFT code, Sb's p orbital along the axis of Vzz holds 1.30 electrons, and the two across it 1.25 each on average. These counts move charge from anions to cations, so they compare only between sites with like neighbours, and to about 0.03 electron. In our tests an imbalance of under 0.2 electron followed the gradient poorly.", "At Ba and La, a coarser mesh of k-points may change the gradient by up to a quarter, or by 0.04 × 10²¹ V/m² where it is small.", "Where the asymmetry is near 1, Vzz's sign and axis say little."]}, "run_times": {"this_property": ["r²SCAN+rVV10 single point with electric field gradients (20 atoms, 250 k-points, spin-polarised): 5.4 min on 16 vCPUs (Intel Xeon).", "r²SCAN+rVV10 single point with electric field gradients on a coarser k-mesh as a check (20 atoms, 128 k-points, spin-polarised): 2.8 min on 4 vCPUs (Intel Xeon).", "r²SCAN+rVV10 single point, 2 runs (20 atoms, 128 k-points, spin-polarised): 63 to 66 s each on 16 vCPUs (AMD EPYC).", "Together these used 2.2 vCPU-hours."]}}